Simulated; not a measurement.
{"formula": "Pd8Au2Ge", "space_group": "C2/m", "property": "electric field gradients and quadrupole couplings", "method": {"name": "r²SCAN", "program": "our DFT code", "known_error": "These runs use's own PAW data, which differ from the ground state's."}, "notes": ["The gradients are for atoms at rest. Vzz is the tensor's principal value of largest size. A coupling is the size of eQVzz/h, for the isotope's tabulated quadrupole moment Q (Stone, IAEA, INDC(NDS)-0833, 2021). A site's number counts its element's sites in the structure's order.", "Spin–orbit coupling is left out, which can move the gradients at and beside Au. In our tests it moved some heavy elements' by next to nothing, and Bi's in Bi₂Se₃ by over half."], "caution": "Some of these results are doubtful; see the notes after them.", "structure": {"cell": {"a": 14.199, "b": 4.22, "c": 5.734, "beta": 99.43}, "sites": [["Pd", "4i", 0.0875, 0, 0.4275], ["Pd", "4i", 0.1645, 0, 0.9041], ["Pd", "4i", 0.3512, 0, 0.8184], ["Pd", "4i", 0.465, 0, 0.2543], ["Au", "4i", 0.2789, 0, 0.3514], ["Ge", "2a", 0, 0, 0]], "relaxed_in": "r²SCAN", "starting_structure": "a calculated one from the Alexandria database"}, "values": {"sites": {"Pd1": {"Vzz_1e21_V_per_m2": 2.48, "asymmetry": 0.16, "isotope": "105Pd", "quadrupole_coupling_size_MHz": 39.6, "highest_NQR_line_MHz": 11.8}, "Pd2": {"Vzz_1e21_V_per_m2": 3.57, "asymmetry": 0.27, "isotope": "105Pd", "quadrupole_coupling_size_MHz": 57.0, "highest_NQR_line_MHz": 16.8}, "Pd3": {"Vzz_1e21_V_per_m2": -1.86, "asymmetry": 0.36, "isotope": "105Pd", "quadrupole_coupling_size_MHz": 29.7, "highest_NQR_line_MHz": 8.7}, "Pd4": {"Vzz_1e21_V_per_m2": -4.3, "asymmetry": 0.23, "isotope": "105Pd", "quadrupole_coupling_size_MHz": 68.6, "highest_NQR_line_MHz": 20.4}, "Au": {"Vzz_1e21_V_per_m2": -1.69, "asymmetry": 0.18, "Vzz_axis": "at 45° to its shortest bond (to Pd)", "isotope": "197Au", "quadrupole_coupling_size_MHz": 22.4, "highest_NQR_line_MHz": 11.2}, "Ge": {"Vzz_1e21_V_per_m2": 5.97, "asymmetry": 0.63, "isotope": "73Ge", "quadrupole_coupling_size_MHz": 28.3, "highest_NQR_line_MHz": 4.56}}}, "ground_state": {"method": "r²SCAN", "program": "our DFT code", "energy_above_hull_meV_per_atom": 25, "magnetic_order": "none"}, "notes_on_the_results": {"notes": ["By Löwdin's projections in our DFT code, Au's d orbitals hold 9.73 electrons, and dxy + dx²−y² − (dxz + dyz)/2 − dz² is 0.00, with z along the axis of Vzz. These counts move charge from anions to cations, so they compare only between sites with like neighbours, and to about 0.03 electron. A positive imbalance makes Vzz more positive, but uneven p orbitals, which aren't counted, often outweigh it.", "The gradient at Pd1, Pd2, Pd3 and Pd4 is what is left of large parts that cancel. In our repeats of gradients over 0.3 × 10²¹ V/m² that passed our other checks, our DFT code's and VASP's sizes differed by over a quarter at 3 of 36 sites of Pd.", "The gradient at Au is less sure than the known error says. Those of linear gold(I) were 11 to 38% too small, and those of square-planar gold(III) up to 1.9 mm/s off, most of all where the measured one is near zero.", "At Pd1, Pd2, Pd3, Pd4 and Ge, a coarser mesh of k-points may change the gradient by up to a quarter, or by 0.04 × 10²¹ V/m² where it is small."]}, "run_times": {"this_property": ["Our DFT code, r²SCAN single point with electric field gradients (11 atoms, 1,200 k-points): 55 s on 16 vCPUs (Intel Xeon).", "Our DFT code, r²SCAN single point with electric field gradients on a coarser k-mesh as a check (11 atoms, 576 k-points): 38 s on 4 vCPUs (Intel Xeon).", "Our DFT code, r²SCAN single point (11 atoms, 576 k-points): 26 s on 16 vCPUs (AMD EPYC).", "Together these used 24 vCPU-minutes."]}}